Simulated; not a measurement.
{"formula": "MgCrFe2B4", "space_group": "Pmmm", "property": "magnetic ground state among collinear orders", "method": {"name": "r²SCAN", "program": "dft", "known_error": "On metals of V to Ni other than oxides and halides in our tests, it told rightly whether a magnet has a net moment or is an antiferromagnet in 82 of 96, made strong magnets' net moments 14% too large on average, and gave moments to 13 of 22 that have no magnetic order. Its competing phases and elements may have used any of our builds. Put on one zero, their energies agreed within 0.13 meV per atom in nine of ten, but about one magnetic run in fifty ended in another state."}, "notes": ["The moments are spins alone, and a site's is that within a sphere whose radius is about 0.4 of its atom's shortest bond.", "r²SCAN puts the magnetic metals Cr, Fe and Co too low in energy beside many of their compounds, so one that has been made can seem unstable, most of all where that element is among its competing phases.", "Plain r²SCAN's moments in the antiferromagnetic metals that we tested were about right where the measured ones are large, but 1 to 2 μB too high where those are about 2 μB or less. Plain r²SCAN also gives moments, small or large, to many metals that have no magnetic order."], "caution": "Some of these results are doubtful; see the notes after them.", "structure": {"cell": {"a": 2.868, "b": 2.957, "c": 8.573}, "sites": [["Mg", "1a", 0, 0, 0], ["Cr", "1d", 0.5, 0, 0.5], ["Fe", "2t", 0.5, 0.5, 0.2216], ["B", "2q", 0, 0, 0.2886], ["B", "2r", 0, 0.5, 0.3976]], "relaxed_in": "r²SCAN", "starting_structure": "a calculated one, made by putting other elements into a structure from the Materials Project or the Crystallography Open Database and relaxing it with the learned potential PET-OMat"}, "values": {"magnetic_order": "antiferromagnetic", "kind_of_order_is_decided_in_this_method": true, "net_moment_μB_per_formula_unit": 0.0, "site_moments_μB": {"Cr": [1.0, -1.0], "Fe": [1.97, -1.97]}, "list_of_orders": [{"order": "the ground state's order (spins opposed in none of the Cr–Fe pairs at 2.75 Å, all of the Cr–Cr pairs at 2.90 Å, all of the Fe–Fe pairs at 2.90 Å, none of the Cr–Cr pairs at 2.93 Å, none of the Fe–Fe pairs at 2.93 Å and none at 3.86 Å)", "energy_meV_per_magnetic_atom": -10.8}, {"order": "spins opposed in none of the Fe–Fe pairs at 2.90 Å, none at 2.93 Å and all at 3.86 Å (no moment on Cr)", "energy_meV_per_magnetic_atom": -9.6}, {"order": "parallel spins (0.1 μB on Cr)", "energy_meV_per_magnetic_atom": 0}, {"order": "spins opposed in all of the Cr–Fe pairs at 2.75 Å, none of the Cr–Cr pairs at 2.90 Å, none of the Fe–Fe pairs at 2.90 Å, none of the Cr–Cr pairs at 2.93 Å, none of the Fe–Fe pairs at 2.93 Å and all at 3.86 Å (0.3 μB on Cr)", "energy_meV_per_magnetic_atom": 13.2}]}, "ground_state": {"method": "r²SCAN", "program": "dft", "energy_above_hull_meV_per_atom": 36}, "notes_on_the_results": {"notes": ["By their coarse meshes of k-points, the list's energies can be several meV off.", "Spins are parallel out to 2.81 Å, and opposed in all of the Cr–Cr pairs at 2.87 Å and in all of the Fe–Fe pairs at 2.87 Å. The spins form alternating (100) layers, 2.9 Å apart.", "This is the lowest state found from 23 collinear starts. The list's distances and energies, per Cr or Fe atom, are from rougher runs with fewer k-points, on the structure relaxed from parallel spins. With the two compared states relaxed and with the full k-points, this state lies 31 meV per Cr or Fe atom below parallel spins. The list leaves out further states, from +6.6 up.", "This order ends lower than in the list, after a relaxation that shifts atoms by up to 0.04 Å."]}}